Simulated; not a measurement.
{"formula": "BaFeRhO6", "space_group": "P312", "property": "band gap and magnetic moments under pressure", "method": {"name": "r²SCAN+U (U = 2.5 eV on Fe), from cells of slightly less and more volume with the shape and atoms relaxed, at 0 K", "program": "dft", "known_error": "In our tests of r²SCAN on nine mostly stiff crystals without moments, the gap's dE/d ln V was on average 1.0 eV from the measured one and its dE/dP 7 meV per GPa, though a soft crystal's error per GPa can be many times that, and those tests say nothing of a magnet's slopes."}, "notes": ["The remaining notes are on the crystal's structure and ground state.", "r²SCAN+U can choose the wrong magnetic order, or give one to a crystal that really has none."], "caution": "Some of these results are doubtful; see the notes after them.", "values": {"gap_slope_with_pressure_meV_per_GPa": null, "gap_slope_with_log_volume_eV": null, "least_direct_gap_slope_with_log_volume_eV": -1.46, "log_moment_slope_with_log_volume": 0.78, "hydrostatic_bulk_modulus_GPa": 91.2}, "structure": {"cell": {"a": 5.095, "c": 5.671}, "sites": [["Ba", "1a", 0, 0, 0], ["Fe", "1d", "1/3", "2/3", 0.5], ["Rh", "1f", "2/3", "1/3", 0.5], ["O", "6l", 0.0119, 0.3965, 0.6872]], "relaxed_in": "r²SCAN+U (U = 2.5 eV on Fe)", "starting_structure": "a calculated one from the Alexandria database"}, "ground_state": {"method": "r²SCAN+U", "program": "dft", "energy_above_hull_meV_per_atom": 84, "band_gap_eV": 0.63, "magnetic_order": "antiferromagnetic"}, "notes_on_the_results": {"notes": ["With 2% less and more volume (steps of 0.02 in ln V), and the shape and atoms relaxed, in the same magnetic order, the pressure changes by +1.91 and −1.74 GPa, which is a bulk modulus of 91.2 GPa. Each 1% of volume changes a by 0.20% and c by 0.60%.", "The r²SCAN+U gap changes by +4 meV when squeezed and by −27 meV when stretched. Those make no single slope, as the bottom of the conduction bands moves to another k-point when squeezed. The squeezed side alone gives a dE/d ln V of −0.18 eV and the stretched side −1.37, and neither counts as a result.", "The least direct gap changes by +30 meV when squeezed and by −29 meV when stretched, so its dE/d ln V is −1.46 eV and its dE/dP is 16.0 meV per GPa.", "The integral of the spin density's size, which is 0.57 μB per atom, changes by −1.56% when squeezed and by +1.57% when stretched, so d ln m/d ln V is 0.78.", "The remaining notes are on the crystal's structure and ground state.", "The crystal's relaxation began in space group C2 with 9 atoms in the primitive cell, and ended within 0.03 Å of the higher symmetry of space group P312.", "The crystal has moments on Rh, which has no U, and in our tests on such compounds the gap in r²SCAN+U was typically a third of HSE06's.", "The ground state leaves out spin–orbit coupling, which is strong on Rh, and can change or remove the moments, and with them the order and any gap."]}, "run_times": {"this_property": ["r²SCAN+U relaxation in a fixed cell, 7 runs (18 atoms, 144 k-points, spin-polarised): from 44 s (1 step) to 2.7 min (5 steps) on 16 vCPUs (Intel Xeon), summing to 9.8 min.", "r²SCAN+U single point with band energies, 3 runs (18 atoms, 144 k-points, spin-polarised): from 56 s (bands at 64 k-points) to 87 s (bands at 42 k-points) on 16 vCPUs (Intel Xeon), summing to 3.5 min.", "Together these used 3.5 vCPU-hours."]}}